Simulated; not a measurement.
{"series": "Core levels of the products of the adsorption of compounds of B on Ru(0001), with a quarter layer of O in hcp hollows (2×2)", "what_changes": "the ligands", "about": "These values are gathered from the members' own records, and the series may have further members that aren't given here. A pair of members is compared in the methods that have both. The methods disagree on it if two put it in opposite orders, each by more than any stated margin, and it's otherwise too close to tell if one is within that margin. Signs are counted likewise. A percentage is null where the mean size is within the margin. Agreement between methods doesn't show that they're right.", "quantities": [{"quantity": "B 1s binding energy from the Fermi level, in eV", "methods_and_checks": ["Plane-wave PAW DFT in VASP 6.6.1, as the difference of total energies with and without a core hole, corrected on a surface for the hole's periodic images. Each functional takes the same structure, which r²SCAN+rVV10 in our DFT code relaxed, mostly from a learned potential's proposal. Each element's binding energies are tied to one measured line, so the functionals' agreement on their size shows little, and it's their changes between members that test them. The runs have a frozen core, and on our test molecules r²SCAN's 2p shifts of Al, Si, P and S were on average 6 to 7% larger than all-electron PySCF's, by up to 0.6 eV, and some metals' were off by as large a share or more. A small shift whose initial- and final-state parts nearly cancel can be off by a larger one. A member with unlike atoms of an element gives the sort that its note names. Unless the quantity names an element, that atom can be of another element from one member to the next, as the one that binds comes first. Outside metals each face has its own zero, its vacuum level, so a change of binding energy between faces includes that of their potentials, and spectra wouldn't show it as it stands. Members can differ in their site and coverage, and their own records have the known errors."], "members": [{"member": "BH3", "note": "1s of B in BH2, bonded to 2 H, and to O and 3 Ru of the surface; its sort is unchecked against measurements", "r²SCAN": 189.66, "RPBE": 189.94, "PBEsol": 189.86}, {"member": "BCl3", "note": "1s of B in BCl2, bonded to 2 Cl, and to O of the surface; its sort is unchecked against measurements", "r²SCAN": 191.42, "RPBE": 191.52, "PBEsol": 191.43}], "agreement": {"margin": 0.1, "all methods": {"on_each_member's_sign": {"agree": 2, "disagree": 0}, "on_each_pair's_order": {"agree": 1, "disagree": 0}}, "RPBE against r²SCAN": {"on_each_member's_sign": {"agree": 2, "disagree": 0}, "on_each_pair's_order": {"agree": 1, "disagree": 0}, "mean_difference": 0.19, "mean_absolute_difference_as_percent_of_the_mean_size": 0.1, "mean_absolute_difference_in_changes_between_members_as_percent_of_their_mean_size": 10.2}, "PBEsol against r²SCAN": {"on_each_member's_sign": {"agree": 2, "disagree": 0}, "on_each_pair's_order": {"agree": 1, "disagree": 0}, "mean_difference": 0.105, "mean_absolute_difference_as_percent_of_the_mean_size": 0.1, "mean_absolute_difference_in_changes_between_members_as_percent_of_their_mean_size": 10.8}}}, {"quantity": "shift of the named atom's line from the free molecule's, in eV", "methods_and_checks": ["Plane-wave PAW DFT in VASP 6.6.1, as the difference of total energies with and without a core hole, corrected on a surface for the hole's periodic images. Each functional takes the same structure, which r²SCAN+rVV10 in our DFT code relaxed, mostly from a learned potential's proposal. Each element's binding energies are tied to one measured line, so the functionals' agreement on their size shows little, and it's their changes between members that test them. The runs have a frozen core, and on our test molecules r²SCAN's 2p shifts of Al, Si, P and S were on average 6 to 7% larger than all-electron PySCF's, by up to 0.6 eV, and some metals' were off by as large a share or more. A small shift whose initial- and final-state parts nearly cancel can be off by a larger one. A member with unlike atoms of an element gives the sort that its note names. Unless the quantity names an element, that atom can be of another element from one member to the next, as the one that binds comes first. Outside metals each face has its own zero, its vacuum level, so a change of binding energy between faces includes that of their potentials, and spectra wouldn't show it as it stands. Members can differ in their site and coverage, and their own records have the known errors."], "members": [{"member": "BH3", "note": "1s of B in BH2, bonded to 2 H, and to O and 3 Ru of the surface; counted from free BH3's B bonded to 3 H; its sort is unchecked against measurements", "r²SCAN": -2.97, "RPBE": -3.26, "PBEsol": -3.03}, {"member": "BCl3", "note": "1s of B in BCl2, bonded to 2 Cl, and to O of the surface; counted from free BCl3's B bonded to 3 Cl; its sort is unchecked against measurements", "r²SCAN": -3.35, "RPBE": -3.44, "PBEsol": -3.25}], "agreement": {"margin": 0.1, "all methods": {"on_each_member's_sign": {"agree": 2, "disagree": 0}, "on_each_pair's_order": {"agree": 1, "disagree": 0}}, "RPBE against r²SCAN": {"on_each_member's_sign": {"agree": 2, "disagree": 0}, "on_each_pair's_order": {"agree": 1, "disagree": 0}, "mean_difference": -0.19, "mean_absolute_difference_as_percent_of_the_mean_size": 6.0, "mean_absolute_difference_in_changes_between_members_as_percent_of_their_mean_size": 52.6}, "PBEsol against r²SCAN": {"on_each_member's_sign": {"agree": 2, "disagree": 0}, "on_each_pair's_order": {"agree": 1, "disagree": 0}, "mean_difference": 0.02, "mean_absolute_difference_as_percent_of_the_mean_size": 2.5, "mean_absolute_difference_in_changes_between_members_as_percent_of_their_mean_size": 42.1}}}, {"quantity": "shift from the substrate's own line, of a surface atom that the species has changed, in eV", "methods_and_checks": ["Plane-wave PAW DFT in VASP 6.6.1, as the difference of total energies with and without a core hole, corrected on a surface for the hole's periodic images. Each functional takes the same structure, which r²SCAN+rVV10 in our DFT code relaxed, mostly from a learned potential's proposal. Each element's binding energies are tied to one measured line, so the functionals' agreement on their size shows little, and it's their changes between members that test them. The runs have a frozen core, and on our test molecules r²SCAN's 2p shifts of Al, Si, P and S were on average 6 to 7% larger than all-electron PySCF's, by up to 0.6 eV, and some metals' were off by as large a share or more. A small shift whose initial- and final-state parts nearly cancel can be off by a larger one. A member with unlike atoms of an element gives the sort that its note names. Unless the quantity names an element, that atom can be of another element from one member to the next, as the one that binds comes first. Outside metals each face has its own zero, its vacuum level, so a change of binding energy between faces includes that of their potentials, and spectra wouldn't show it as it stands. Members can differ in their site and coverage, and their own records have the known errors."], "members": [{"member": "BH3", "note": "3d5/2 of surface Ru bonded to H and 9 Ru, and to B of the species; its sort is unchecked against measurements", "r²SCAN": -0.26, "RPBE": -0.25, "PBEsol": -0.25}, {"member": "BCl3", "note": "3d5/2 of surface Ru bonded to 9 Ru, and to Cl of the species; its sort is unchecked against measurements", "r²SCAN": -0.32, "RPBE": -0.29, "PBEsol": -0.26}], "agreement": {"margin": 0.1, "all methods": {"on_each_member's_sign": {"agree": 2, "disagree": 0}, "on_each_pair's_order": {"agree": 0, "disagree": 0, "too_close_to_tell": 1}}, "RPBE against r²SCAN": {"on_each_member's_sign": {"agree": 2, "disagree": 0}, "on_each_pair's_order": {"agree": 0, "disagree": 0, "too_close_to_tell": 1}, "mean_difference": 0.02, "mean_absolute_difference_as_percent_of_the_mean_size": 6.9, "mean_absolute_difference_in_changes_between_members_as_percent_of_their_mean_size": null}, "PBEsol against r²SCAN": {"on_each_member's_sign": {"agree": 2, "disagree": 0}, "on_each_pair's_order": {"agree": 0, "disagree": 0, "too_close_to_tell": 1}, "mean_difference": 0.035, "mean_absolute_difference_as_percent_of_the_mean_size": 12.1, "mean_absolute_difference_in_changes_between_members_as_percent_of_their_mean_size": null}}}]}